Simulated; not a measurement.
{"formula": "LaTi4(PO4)6", "space_group": "P1", "property": "electric field gradients and quadrupole couplings", "method": {"name": "r²SCAN+U (U = 1.4 eV on Ti)", "program": "dft", "known_error": "In our tests on 74 crystals, none a known magnet or with a U, 83 quadrupole couplings lay typically 10% from the measured ones, but small ones can be far off, and in four salts with nearly degenerate d orbitals Fe's Mössbauer splittings were mostly 1.6 to 3 times too large."}, "notes": ["The gradients are for atoms at rest. Vzz is the tensor's principal value of largest size. A coupling is the size of eQVzz/h, for the isotope's tabulated quadrupole moment Q (Stone, IAEA, INDC(NDS)-0833, 2021). A site's number counts its element's sites in the structure's order.", "The gradients are those of the magnetic state, whose order, uneven filling of the orbitals or slight distortion can give a site a gradient or an asymmetry that the structure's symmetry forbids. Where it makes a site's atoms differ, the largest is given. An NQR line leaves out the hyperfine field of that order, which would split it.", "The remaining notes are on the crystal's structure and ground state.", "r²SCAN+U can choose the wrong magnetic order, or give one to a crystal that really has none.", "A U can give moments to a compound with one d electron that really has none, as it does the metal SrVO₃, and VO₂, whose ions really pair."], "caution": "Some of these results are doubtful; see the notes after them.", "structure": {"cell": {"a": 8.301, "b": 8.319, "c": 8.945, "alpha": 90.08, "beta": 117.55, "gamma": 119.94}, "sites": [["La", "1a", -0.0159, -0.0091, -0.0067], ["Ti", "1a", 0.2605, 0.644, 0.9396], ["Ti", "1a", 0.2663, 0.144, 0.45], ["Ti", "1a", 0.6655, 0.841, 0.5528], ["Ti", "1a", 0.676, 0.352, 0.0649], ["P", "1a", 0.179, 0.4551, 0.2472], ["P", "1a", 0.1866, 0.2508, 0.7589], ["P", "1a", 0.459, 0.0287, 0.2426], ["P", "1a", 0.47, 0.9631, 0.756], ["P", "1a", 0.7516, 0.751, 0.2446], ["P", "1a", 0.7569, 0.5285, 0.7578], ["O", "1a", 0.1183, 0.2479, 0.2584], ["O", "1a", 0.1777, 0.2033, 0.5876], ["O", "1a", 0.2287, 0.4816, 0.0998], ["O", "1a", 0.2498, 0.4591, 0.801], ["O", "1a", 0.2691, 0.8431, 0.0825], ["O", "1a", 0.3047, 0.8154, 0.7982], ["O", "1a", 0.344, 0.2192, 0.9133], ["O", "1a", 0.3401, 0.9871, 0.5766], ["O", "1a", 0.3389, 0.1127, 0.2676], ["O", "1a", 0.3713, 0.6013, 0.4258], ["O", "1a", 0.5519, 0.3706, 0.5835], ["O", "1a", 0.5823, 0.778, 0.0962], ["O", "1a", 0.5805, 0.9952, 0.4104], ["O", "1a", 0.6031, 0.8906, 0.7449], ["O", "1a", 0.6206, 0.1775, 0.1976], ["O", "1a", 0.6375, 0.1599, 0.8998], ["O", "1a", 0.6905, 0.5438, 0.1949], ["O", "1a", 0.7117, 0.5196, 0.9066], ["O", "1a", 0.7801, 0.7968, 0.4215], ["O", "1a", 0.8188, 0.7309, 0.7359], ["O", "1a", 0.9461, 0.5089, 0.8034], ["O", "1a", 0.9612, 0.1075, 0.7337], ["O", "1a", 0.9733, 0.8948, 0.2584], ["O", "1a", 0.9817, 0.4653, 0.1969]], "relaxed_in": "r²SCAN+U (U = 1.4 eV on Ti)", "starting_structure": "a guess, made by putting other elements into another crystal's structure, and relaxing or resizing it with learned potentials"}, "values": {"sites": {"La": {"Vzz_1e21_V_per_m2": -32.1, "asymmetry": 0.06, "Vzz_axis": "at 37° to its shortest bond (to O)", "isotope": "139La", "quadrupole_coupling_size_MHz": 160, "highest_NQR_line_MHz": 34.2}, "Ti1": {"Vzz_1e21_V_per_m2": 1.37, "asymmetry": 0.54, "isotope": "49Ti", "quadrupole_coupling_size_MHz": 8.21, "highest_NQR_line_MHz": 1.71}, "Ti2": {"Vzz_1e21_V_per_m2": -1.48, "asymmetry": 0.32, "isotope": "49Ti", "quadrupole_coupling_size_MHz": 8.83, "highest_NQR_line_MHz": 1.87}, "Ti3": {"Vzz_1e21_V_per_m2": -8.72, "asymmetry": 0.77, "isotope": "49Ti", "quadrupole_coupling_size_MHz": 52.1, "highest_NQR_line_MHz": 10.5}, "Ti4": {"Vzz_1e21_V_per_m2": 1.51, "asymmetry": 0.77, "isotope": "49Ti", "quadrupole_coupling_size_MHz": 9.05, "highest_NQR_line_MHz": 1.82}, "P1": {"Vzz_1e21_V_per_m2": -1.6, "asymmetry": 0.32}, "P2": {"Vzz_1e21_V_per_m2": 1.01, "asymmetry": 0.51}, "P3": {"Vzz_1e21_V_per_m2": -2.37, "asymmetry": 0.72}, "P4": {"Vzz_1e21_V_per_m2": 1.18, "asymmetry": 0.27}, "P5": {"Vzz_1e21_V_per_m2": -1.77, "asymmetry": 0.68}, "P6": {"Vzz_1e21_V_per_m2": -0.89, "asymmetry": 0.95}, "O1": {"Vzz_1e21_V_per_m2": 8.94, "asymmetry": 0.45, "isotope": "17O", "quadrupole_coupling_size_MHz": 5.54, "highest_NQR_line_MHz": 1.6}, "O2": {"Vzz_1e21_V_per_m2": 9.7, "asymmetry": 0.13, "isotope": "17O", "quadrupole_coupling_size_MHz": 6.01, "highest_NQR_line_MHz": 1.8}, "O3": {"Vzz_1e21_V_per_m2": 9.23, "asymmetry": 0.34, "isotope": "17O", "quadrupole_coupling_size_MHz": 5.71, "highest_NQR_line_MHz": 1.68}, "O4": {"Vzz_1e21_V_per_m2": 9.54, "asymmetry": 0.13, "isotope": "17O", "quadrupole_coupling_size_MHz": 5.9, "highest_NQR_line_MHz": 1.76}, "O5": {"Vzz_1e21_V_per_m2": 8.52, "asymmetry": 0.56, "isotope": "17O", "quadrupole_coupling_size_MHz": 5.27, "highest_NQR_line_MHz": 1.5}, "O6": {"Vzz_1e21_V_per_m2": 9.52, "asymmetry": 0.16, "isotope": "17O", "quadrupole_coupling_size_MHz": 5.89, "highest_NQR_line_MHz": 1.76}, "O7": {"Vzz_1e21_V_per_m2": 8.63, "asymmetry": 0.46, "isotope": "17O", "quadrupole_coupling_size_MHz": 5.34, "highest_NQR_line_MHz": 1.54}, "O8": {"Vzz_1e21_V_per_m2": 9.77, "asymmetry": 0.13, "isotope": "17O", "quadrupole_coupling_size_MHz": 6.05, "highest_NQR_line_MHz": 1.81}, "O9": {"Vzz_1e21_V_per_m2": 8.77, "asymmetry": 0.41, "isotope": "17O", "quadrupole_coupling_size_MHz": 5.43, "highest_NQR_line_MHz": 1.58}, "O10": {"Vzz_1e21_V_per_m2": 9.13, "asymmetry": 0.06, "isotope": "17O", "quadrupole_coupling_size_MHz": 5.65, "highest_NQR_line_MHz": 1.7}, "O11": {"Vzz_1e21_V_per_m2": 9.74, "asymmetry": 0.17, "isotope": "17O", "quadrupole_coupling_size_MHz": 6.03, "highest_NQR_line_MHz": 1.8}, "O12": {"Vzz_1e21_V_per_m2": 9.18, "asymmetry": 0.2, "isotope": "17O", "quadrupole_coupling_size_MHz": 5.68, "highest_NQR_line_MHz": 1.69}, "O13": {"Vzz_1e21_V_per_m2": 9.07, "asymmetry": 0.05, "isotope": "17O", "quadrupole_coupling_size_MHz": 5.61, "highest_NQR_line_MHz": 1.68}, "O14": {"Vzz_1e21_V_per_m2": 8.91, "asymmetry": 0.44, "isotope": "17O", "quadrupole_coupling_size_MHz": 5.52, "highest_NQR_line_MHz": 1.6}, "O15": {"Vzz_1e21_V_per_m2": 9.36, "asymmetry": 0.07, "isotope": "17O", "quadrupole_coupling_size_MHz": 5.79, "highest_NQR_line_MHz": 1.74}, "O16": {"Vzz_1e21_V_per_m2": 9.29, "asymmetry": 0.17, "isotope": "17O", "quadrupole_coupling_size_MHz": 5.75, "highest_NQR_line_MHz": 1.72}, "O17": {"Vzz_1e21_V_per_m2": 9.49, "asymmetry": 0.09, "isotope": "17O", "quadrupole_coupling_size_MHz": 5.88, "highest_NQR_line_MHz": 1.76}, "O18": {"Vzz_1e21_V_per_m2": 8.82, "asymmetry": 0.26, "isotope": "17O", "quadrupole_coupling_size_MHz": 5.46, "highest_NQR_line_MHz": 1.62}, "O19": {"Vzz_1e21_V_per_m2": 9.12, "asymmetry": 0.14, "isotope": "17O", "quadrupole_coupling_size_MHz": 5.64, "highest_NQR_line_MHz": 1.69}, "O20": {"Vzz_1e21_V_per_m2": 8.73, "asymmetry": 0.4, "isotope": "17O", "quadrupole_coupling_size_MHz": 5.4, "highest_NQR_line_MHz": 1.57}, "O21": {"Vzz_1e21_V_per_m2": 9.43, "asymmetry": 0.15, "isotope": "17O", "quadrupole_coupling_size_MHz": 5.84, "highest_NQR_line_MHz": 1.74}, "O22": {"Vzz_1e21_V_per_m2": 8.6, "asymmetry": 0.4, "isotope": "17O", "quadrupole_coupling_size_MHz": 5.33, "highest_NQR_line_MHz": 1.55}, "O23": {"Vzz_1e21_V_per_m2": 9.06, "asymmetry": 0.49, "isotope": "17O", "quadrupole_coupling_size_MHz": 5.61, "highest_NQR_line_MHz": 1.61}, "O24": {"Vzz_1e21_V_per_m2": 9.51, "asymmetry": 0.09, "isotope": "17O", "quadrupole_coupling_size_MHz": 5.89, "highest_NQR_line_MHz": 1.76}}}, "ground_state": {"method": "r²SCAN+U", "program": "dft", "energy_above_hull_meV_per_atom": 7, "magnetic_order": "ferromagnetic", "kind_of_order_is_decided_in_this_method": false}, "notes_on_the_results": {"notes": ["Where the asymmetry is near 1, Vzz's sign and axis say little.", "The remaining notes are on the crystal's structure and ground state.", "The magnetic order is undecided, since the lowest states are too close to rank with confidence. The spins lie 8.3 Å or more apart and hardly couple, so they would be paramagnetic at all but the lowest temperatures.", "The electrons with a U may settle in several states, and this is the lowest that a search found in this cell."]}, "run_times": {"this_property": ["r²SCAN+U single point with electric field gradients (35 atoms, 108 k-points, spin-polarised): 3.5 min on 16 vCPUs (AMD EPYC)."]}}